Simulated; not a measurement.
{"film": "TiSi2", "face": "C49-TiSi₂(021)", "precursor": "TiCpCl3", "co_reactants": ["Si2H6"], "abbreviations": {"CpH": "cyclopentadiene, C5H6", "Cp": "cyclopentadienyl, C5H5"}, "about": "A calculated cycle of thermal atomic layer deposition (ALD), in growth on one face of the film itself, so it says nothing of nucleation on another material. Its values are calculated, and use a measurement only where they say so. The precursor and the process may never have been tried, and volatility wasn't calculated. * marks an adsorbed species, (g) a gas and (s) a solid. Formulas show which atoms are joined, and no multiple bonds.", "caveat": "In rev-vdW-DF2's tests of this slab with Cl, CO and an adatom, a finer k-mesh than the energies' moved an energy of adsorption by up to 0.010 eV (0.7%), a wider cell (where the site was the same) by 0.01 eV (0.8%), and more held layers by 0.04 eV (3.3%), where the percentages are of those energies' mean size. By rev-vdW-DF2's static energies this ending would take up more Si even at the film's Si-poor limit, so a lone fragment here binds to a face that would probably be partly covered. The solid TiSi2 of a cycle's reactions is the usual form, against which this one's static energy is -0.015 eV an atom in rev-vdW-DF2. The film is taken to be this form of the crystal, though it may grow in another, or be amorphous.", "series": ["Thermal ALD on C49-TiSi₂(021) with Si2H6, in which the metal's precursor changes", "Thermal ALD on C49-TiSi₂(021) from TiCpCl3, in which the co-reactant changes", "Thermal ALD from TiCpCl3 and Si2H6, in which the film or its face changes"], "conditions": "TiCpCl3 at 10 Pa for 2 s, then Si2H6 at 100 Pa for 10 s, each followed by 5 s in vacuum.", "method": {"slab": "The slab was cut from the crystal at rev-vdW-DF2's lattice (a = 3.537, b = 13.585, c = 3.572 Å), and is 8.6 Å thick, with its lowest 56% of atoms held and Si outermost. In rev-vdW-DF2 it had the lowest surface energy, by only 0.1%, of 34 endings of 9 low-index faces that aren't polar, each in its smallest cell, at chemical potentials midway between those of the film's equilibria with its two neighbouring solids.", "dft": "Plane-wave PAW DFT in our DFT code. Each adsorbed fragment and each step was calculated alone on a slab about 11 to 14 Å wide. Learned potentials proposed poses and paths, and rev-vdW-DF2 gave the structures and the adsorbates' harmonic vibrations. r²SCAN+rVV10, optB88-vdW and RPBE are single points on those. optB88-vdW is close kin to rev-vdW-DF2, so their agreement shows little. RPBE has no dispersion, and can leave a molecule unbound on those structures, which acts as a false barrier to its landing, so its kinetics means little for bulky precursors.", "network": "The steps were listed by rule: the loss of each ligand, the scissions of small fragments, chosen transfers of H and of ligands, and the ways to volatile products. A step outside that list may be faster. A metal complex or silane that any of our cycles doses is taken only in the pose in which it lands, even where a step makes it on the face. Some have a form that is lower by 0.2 to about 2 eV, so such a step can be far too slow. A larger ligand breaks down only by the one or two routes that a rough search with the learned potential PET-MAD found easiest, and takes H in one order. That choice matters: for one Ru precursor, adding other cycles' carbon fragments cut the growth 7 to 600 times, and the precursor's own deposition thousands of times.", "rates": "Harmonic transition-state theory, on the adsorbates' own modes less a saddle's lowest, with those under 50 cm⁻¹ raised to that, and ideal gases with their full entropy. There's no tunnelling, and equivalent paths count once. Diffusion and a molecule's landing in its adsorbed state are assumed to have no barrier. An atom joins or leaves a solid, with no barrier, as a bare adatom. On a flat face a lone one usually lies well above the solid, so the last ligand may leave more easily at a real step or island. A metal atom can also do so with one of the face's O, as at a kink, and in a further run with one halogen. Either can give etching, which may or may not be real. Where DFT's layers of a compound film's own elements, or of Al or Zn, gather into islands, atoms also pass straight between those and the solids, which can speed etching as well as growth, though a step's values are a lone adatom's. Other atoms first have to leave theirs.", "simulation": "Our own mean-field rate equations, with 15 sites a nm² and nothing fitted to measurements, ran from the clean face for up to 100 cycles. Residues can go on building up for thousands, so even a growth that isn't marked as still changing may later fall, or stop. By-products never return, one with a metal, Si or B but no C or H leaves no faster than its vapour pressure in that functional allows (where it isn't also a reactant, and the calculated solids and 100 Pa of O2 can make it up; RPBE's is often many powers of ten above the others', and can give false etching), and the face keeps its structure. In a cycle, residues stay on top and block the face, and a solid that their chemical potentials favour is only noted. The precursor was also run by itself, on the steps that all its cycles on this face share, and once more with its metal's carbides, nitrides, oxides and phosphides free to grow and one atomic layer of the film within reach. Any carbon of its own can also become graphite, with no barrier, in a third such run, and in no other. In those three its own O, and its N except on a nitride, are crowded as its other fragments are. No other solid has a surface of its own, so the model can miss the growth of an oxide that ends a real window. The cycles ended sooner only where they repeated exactly, or were very slow to integrate. Any others are marked as still changing if their deposit varied by over 5% plus 0.005 atoms a nm² in the last 30, unless they swing. A swing's mean can depend on the time steps. The metal and each calculated compound of the film's two elements can grow, with no barrier to nucleation or to mixing, though a bare metal atom reaches a compound only through its pure solid, and one atomic layer of the earlier film can react in each cycle, or in the whole of a reactant's run by itself. Many windows rest on that depth. Si or B that nothing takes up stays adsorbed, so its dose limits itself by assumption. Bare foreign adatoms that are under 1e-20 a site name no solid, unless the face also holds islands of them, or bare carbon chains.", "crowding": "A fragment's binding weakens as in DFT's layers of it, or of one with the same two or more atoms other than H, and steeply beyond the densest, which a small cell can make too sharp for a large ligand. Any other, and NH3, is raised by the layer's spreading pressure times its van der Waals footprint, and if it's volatile by at most its binding. Any attraction in DFT's layers is left out, unless single atoms gather into islands. A gas with a calculated vapour pressure counts as volatile above 1e-4 Pa, a sharp switch that can itself start or stop the growth. Only this cycle's own layers lend their curves, so another cycle on this face may crowd the same fragment differently. A molecule that may lie on top of the layer takes almost no room, so one that evaporates slowly can pile up past a layer. A metal complex's saddle is raised as its reactants are, and any other by the mean of its two sides. There are no hydrogen bonds between unlike species, so NH3 and H2O are hindered too much. In 5678 of our rev-vdW-DF2 calculations of a fragment or a saddle in a layer of another, made after this rule was chosen, the mean rise was 0.52 eV, and 0.80 eV by this rule, whose mean error was 0.50 eV (77% of the rises' mean size). 40% of those layers were of O, CO, Cl or F, and 75% on pure metals. A full layer can jam, since a step's products need their whole size in it, which can give a false lack of growth. Growth can be very sensitive to those sizes: making one residue 7% smaller cut one cycle's a hundredfold, and giving fragments that differ only in H their own sizes, in place of one, moved some onsets by over 200 K, in several functionals alike. The model also assumes that H crowds only H, that bare metal atoms crowd only each other, that a co-reactant's own O, N, halogen, Si, B, Al or Zn species crowd only each other (but for O beside a halide or oxide precursor), and that all the rest crowd each other. In DFT's layers those groups do crowd each other. The assumption stands in for a real layer's defects and for reactions on top of it, so the groups' amounts can add up to more than a real face holds. One further run has a single group. Where a layer was calculated in two cells, and its lone fragment binds more strongly in the wider one than in the narrower, that gain is left out, as is any smaller repulsion."}, "checks_against_measurements": ["This model missed our pass mark against published processes (70% of each outcome right, and temperatures within 50 K, better than guessing their median and 75% in order). So did an earlier version, whose cases guided its changes. It ran at its own doses, on flat faces, and is fitted to no case, but wasn't built blind to any. Growth counted, self-limited or not, at any temperature that the paper tried, unless one foreign solid stayed favoured. The figures are rev-vdW-DF2's. Its new cases are too few for a pass. Of 6 processes that grew the metal, it grew it in 3, but all of those are just old cases with one more dose. In 6 that grew an oxide or a nitride, it grew no metal, but nothing else either. For 7 precursors, its temperatures of decomposition were a mean 219 K from the published ones (42% of the absolute temperature; +162 K with its sign), or 120 K (23%; +40 K) if their carbon can become graphite, against 85 K for guessing their median. Many of the published ones are only upper bounds, and one is disputed. On the old cases, which are no test of the changes, it grew the metal in 19 of the 24 that did (RPBE in 4, and rev-vdW-DF2 in 2 if every adsorbate crowds every other), and wrongly in 3 of the 11 that didn't. It was off by 78 K (16%; +58 K) in 18 lowest reported temperatures of growth, against 47 K for guessing, and by 267 K (50%; +255 K) in 8 of decomposition, or 126 K (24%; +37 K) with graphite, against 86 K. Temperatures outside 50 to 650 °C count as those ends, and without graphite 9 of the 15 precursors didn't decompose below 650 °C. Most of the processes that grew the metal burn the ligands of Ru, Rh or Ir, and none confirms the model's growth from a chloride, or of a silicide or an aluminide.", "The model also missed our pass mark on published processes for Co, Cu, Ni, Pt, W and four nitrides, with no silicide or aluminide among them. They were listed beforehand, but the model was then changed after runs on closely related cycles, and a few weren't calculated. In rev-vdW-DF2 it grew the metal in 13 of 15 that did (7 if every adsorbate crowds every other, and 4 in RPBE), though two of those were only a Cu precursor's own decomposition. The count stayed at 13 until more of nitrogen's steps were added, which made it 14, but that came after these results had been seen, so the gain is no test. It grew the metal in just 2 of 12 more that had been set aside as poorer tests. It grew a conducting nitride in 2 of 10 that did, and only from 450 °C. Of 28 that gave an oxide, another nitride or nothing, it wrongly grew the conductor in 11 (4 with that crowding), and nothing in 14. With O₂ or O₃ as the only co-reactant, all 12 processes of Co, Cu, Ni and W really gave oxides, but it gave the metal in 7. It was off by a mean 122 K (23% of the absolute temperature; +89 K with its sign) in 11 lowest reported temperatures of growth, most of all on the nitrides, against 79 K for guessing their median. In 11 temperatures of decomposition, many only bounds and none on Cu or Ni, it was off by 264 K (51%; +264 K), or 135 K (26%; +84 K) with graphite, against 66 K. Those figures count as 650 °C the 2 that didn't grow below that, and the 7 that didn't decompose (1 with graphite).", "Against the tabulated enthalpies of 26 whole reactions of 12 precursors (halides, carbonyls and RuO₄), for each molecule of precursor, the mean absolute error was 1.57 eV (47% of the mean size) in rev-vdW-DF2, 1.59 (47%) in r²SCAN+rVV10, 1.94 (57%) in optB88-vdW and 1.76 (52%) in RPBE. Every one was too far uphill in every method, so the methods' spread doesn't show this error. VASP repeated three of them in all but RPBE, and was a further 0.05 to 0.36 eV uphill (2% to 13% of the error). In rev-vdW-DF2, 93 differences between them of over 0.3 eV (5.1 on average) were 15% off, and 95% had the right sign. So rev-vdW-DF2 missed our pass mark (0.5 eV and 15%). For 3 that burn two precursors' ligands, the mean absolute error was 5.53 eV (8.9% of the mean size) in rev-vdW-DF2, 4.46 (7.1%) in r²SCAN+rVV10, 5.67 (9.1%) in optB88-vdW and 4.88 (7.8%) in RPBE. So rev-vdW-DF2 missed our pass mark (the same).", "Against 15 barriers of small molecules on Ru, Rh, Ir and NiAl, derived from measurements (three are those of functionals that match molecular beams, one of them RPBE), the mean absolute error was 0.41 eV (46% of the mean size) in rev-vdW-DF2, 0.50 (55%) in r²SCAN+rVV10, 0.35 (39%) in optB88-vdW and 0.16 (18%) in RPBE. On average rev-vdW-DF2 put the 7 from the gas 0.56 eV (77%) too low, the 5 splittings on the surface 0.29 eV (31%) too low and the 3 recombinations 0.28 eV (22%) too high. In rev-vdW-DF2, 29 differences between them of over 0.2 eV (0.87 on average) were 58% off, and 86% had the right sign. So rev-vdW-DF2 missed our pass mark (0.2 eV and 25%, with differences under 50% off and 85% right in sign). RPBE met it. Trends between faces are barely tested. No measured case had a halogen, a precursor or a large ligand, or was on Mo or a silicide.", "Against 9 binding energies of H, O and small molecules on Ru, Rh and Ir, derived from measurements, the mean absolute error was 0.33 eV (29% of the mean size) in rev-vdW-DF2, 0.49 (43%) in r²SCAN+rVV10, 0.33 (29%) in optB88-vdW and 0.29 (25%) in RPBE. In rev-vdW-DF2, all of them were too strong. RPBE's error is mostly that of NH₃ and two alkanes, which it binds too weakly or not at all. In rev-vdW-DF2, 7 differences between them of over 0.2 eV (0.61 on average) were 25% off, and 100% had the right sign. So rev-vdW-DF2 missed our pass mark (0.2 eV and 25%, with differences under 50% off and 85% right in sign). Trends between faces are barely tested. No measured case had a halogen, a precursor or a large ligand, or was on Mo or a compound."], "this_network": {"fragments": 88, "steps": {"with a saddle": 112, "with no saddle on their lowest proposed path": 2, "with an estimated top": 6, "dropped, since a fragment of theirs falls apart by itself": 1}, "layers": 14}, "how_steps_are_given": "Each functional's list is the reaction energy and the barrier (electronic, in eV), and log10 of the rate constant per second at 200, 300 and 400 °C. All are for the bare face, and count from reactants that lie apart, so crowding changes them. A rate is the constant times each reactant's coverage, and a landing's is for one site at its dose's pressure. The bonds and the prefactor are rev-vdW-DF2's, and the prefactor goes with the electronic barrier at 300 °C. The lists of fastest steps rank only scissions, chosen transfers and desorption, and not additions or most other reverse steps, which may be faster.", "cycle": {"simulation": "rev-vdW-DF2's at 400 °C", "outcome": "no growth of TiSi2, with solid SiC favoured", "route": "A closed route for one unit of film, which doesn't run at any useful rate. It's pieced together from the commonest steps in any of that simulation's cycles, with a preference for taking up a co-reactant and for ordinary by-products.", "net": {"reaction": "TiCpCl3(g) + 7/4 Si2H6(g) → TiSi2(s) + CpH(g) + 3/2 SiCl2(g) + 19/4 H2(g)", "electronic energy, and free energy at 200, 300 and 400 °C with each gas at 1 bar, in eV": {"rev-vdW-DF2": [2.29, -0.44, -0.95, -1.47], "r²SCAN+rVV10": [3.07, 0.35, -0.17, -0.68], "optB88-vdW": [2.78, 0.06, -0.46, -0.97], "RPBE": [2.51, -0.21, -0.73, -1.25]}, "agreement": "The functionals agree on the sign at 300 °C, where they differ by up to 0.78 eV, or 135% of its mean size.", "by_other_methods": {"about": "Enthalpy at 298 K, partly from measurement. The gases and the solid's free atoms are in each method, in Gaussians, with rev-vdW-DF2's vibrations. The atoms condense by their elements' measured enthalpies of sublimation (CRC Handbook, 2000), and a compound forms from its elements in rev-vdW-DF2. It has no spin–orbit coupling, whose lowering of a heavy atom would put deposition further downhill. No rate or simulation uses it. Against the tabulated enthalpies of 12 reductions of gaseous halides and oxides by H₂, the mean absolute error was 0.46 eV (20% of the mean size) in ωB97M-V, 0.55 (23%) in ωB97M(2) and 0.35 (15%) in CCSD(T). So ωB97M-V missed our pass mark (0.5 eV and 15%). On the 26 reactions by which the slabs' methods were checked, the mean absolute error was 0.72 eV (21% of the mean size) in ωB97M-V, 0.85 (25%) in ωB97M(2) and 0.32 (9.4%) in CCSD(T). On the 3 that burn ligands, the mean absolute error was 1.68 eV (2.7% of the mean size) in ωB97M-V, 1.68 (2.7%) in ωB97M(2) and 0.32 (2.1%) in CCSD(T) (on the 1 that gave a value). No scored case had Rh or Ir.", "enthalpy_at_25_°C_eV": {"CCSD(T)": 2.01, "ωB97M-V": 1.4, "ωB97M(2)": 2.03}}}, "doses": [{"dose": "TiCpCl3", "sum": "TiCpCl3(g) + CHCC* + 7/2 Si* → TiSi2(s) + CpH(g) + 3/2 SiCl2(g) + 3 C*", "steps": [{"step": "TiCpCl3(g) → TiCpCl3*", "rev-vdW-DF2": [-0.49, 0.0, 3.7, 3.5, 3.0], "r²SCAN+rVV10": [-0.74, 0.0, 3.7, 3.7, 3.7], "optB88-vdW": [-0.54, 0.0, 3.7, 3.7, 3.4], "RPBE": [0.87, 0.87, -10.3, -8.5, -7.2]}, {"step": "TiCpCl3* → TiCpCl2* + Cl*", "note": "Its top is the highest of several saddles.", "rev-vdW-DF2": [-1.94, 0.15, 10.8, 11.1, 11.2], "r²SCAN+rVV10": [-1.85, 0.2, 10.2, 10.6, 10.8], "optB88-vdW": [-1.88, 0.16, 10.6, 10.9, 11.1], "RPBE": [-1.34, 0.19, 10.3, 10.7, 10.9], "bonds_at_the_saddle": "Ti–Cl 2.43 Å", "log10_prefactor": 12.3}, {"step": "TiCpCl2* → TiCpCl* + Cl*", "rev-vdW-DF2": [-0.1, 1.06, 2.2, 4.1, 5.5], "r²SCAN+rVV10": [-0.15, 1.01, 2.7, 4.6, 5.9], "optB88-vdW": [-0.02, 1.13, 1.4, 3.5, 4.9], "RPBE": [-0.1, 0.61, 7.0, 8.1, 8.9], "bonds_at_the_saddle": "Ti–Cl 3.03 Å", "log10_prefactor": 13.5}, {"step": "TiCpCl* → TiCl* + (Cp)*", "note": "Its top is the highest of several saddles.", "rev-vdW-DF2": [1.04, 1.42, -1.0, 1.6, 3.4], "r²SCAN+rVV10": [1.1, 1.43, -1.1, 1.6, 3.4], "optB88-vdW": [1.06, 1.45, -1.3, 1.4, 3.2], "RPBE": [0.79, 1.04, 3.2, 5.0, 6.3], "bonds_at_the_saddle": "Ti–C 3.35 Å", "log10_prefactor": 14.1}, {"step": "CHCC* → C2* + CH*", "rev-vdW-DF2": [0.15, 1.49, -2.3, 0.4, 2.2], "r²SCAN+rVV10": [0.05, 1.68, -4.3, -1.3, 0.8], "optB88-vdW": [0.21, 1.51, -2.5, 0.2, 2.1], "RPBE": [0.09, 1.6, -3.4, -0.6, 1.4], "bonds_at_the_saddle": "C–C 2.12 Å", "log10_prefactor": 13.5}, {"step": "TiCl* → Ti* + Cl*", "rev-vdW-DF2": [0.67, 1.21, -0.9, 1.4, 2.9], "r²SCAN+rVV10": [0.66, 1.35, -2.4, 0.1, 1.9], "optB88-vdW": [0.74, 1.2, -0.8, 1.4, 3.0], "RPBE": [0.89, 1.53, -4.3, -1.5, 0.5], "bonds_at_the_saddle": "Ti–Cl 2.95 Å", "log10_prefactor": 12.0}, {"step": "Cl* + Si* → SiCl*", "times": "3/2", "rev-vdW-DF2": [0.18, 0.89, 3.2, 4.9, 6.0], "r²SCAN+rVV10": [0.22, 1.03, 1.7, 3.6, 4.9], "optB88-vdW": [0.23, 0.97, 2.3, 4.1, 5.4], "RPBE": [-0.05, 0.72, 5.0, 6.3, 7.2], "bonds_at_the_saddle": "Si–Cl 2.57 Å", "log10_prefactor": 12.7}, {"step": "SiCl* + Cl* → SiCl2*", "times": "3/2", "rev-vdW-DF2": [0.72, 1.12, 0.7, 2.8, 4.3], "r²SCAN+rVV10": [0.73, 1.32, -1.5, 1.0, 2.7], "optB88-vdW": [0.6, 1.06, 1.4, 3.3, 4.7], "RPBE": [0.56, 1.22, -0.4, 1.9, 3.5], "bonds_at_the_saddle": "Si–Cl 2.38 Å", "log10_prefactor": 12.6}, {"step": "SiCl2* → SiCl2(g)", "times": "3/2", "rev-vdW-DF2": [2.13, 2.13, -4.8, -1.1, 1.5], "r²SCAN+rVV10": [2.53, 2.53, -9.1, -4.6, -1.5], "optB88-vdW": [2.08, 2.08, -4.3, -0.7, 1.9], "RPBE": [1.49, 1.49, 2.0, 4.5, 6.3], "log10_prefactor": 17.6}, {"step": "Ti* → Ti(s)", "reaction_energy_eV": {"rev-vdW-DF2": 0.47, "r²SCAN+rVV10": 0.6, "optB88-vdW": 0.43, "RPBE": 0.49}}, {"step": "1/2 Ti(s) + Si* → 1/2 TiSi2(s)", "times": "2", "reaction_energy_eV": {"rev-vdW-DF2": -0.81, "r²SCAN+rVV10": -0.82, "optB88-vdW": -0.71, "RPBE": -0.78}}, {"step": "C2* → 2 C*", "times": "2", "rev-vdW-DF2": [-0.84, 0.88, 4.4, 6.0, 7.1], "r²SCAN+rVV10": [-0.97, 0.98, 3.3, 5.1, 6.4], "optB88-vdW": [-0.97, 0.83, 4.9, 6.4, 7.5], "RPBE": [-0.67, 1.02, 2.9, 4.7, 6.0], "bonds_at_the_saddle": "C–C 1.94 Å", "log10_prefactor": 13.7}, {"step": "CH* + C* → CHC*", "rev-vdW-DF2": [0.67, 1.46, -2.6, 0.1, 2.0], "r²SCAN+rVV10": [0.9, 1.62, -4.4, -1.4, 0.7], "optB88-vdW": [0.71, 1.52, -3.3, -0.5, 1.5], "RPBE": [0.62, 1.4, -2.0, 0.6, 2.4], "bonds_at_the_saddle": "C–C 1.98 Å", "log10_prefactor": 12.9}, {"step": "CHC* → C2* + H*", "rev-vdW-DF2": [0.37, 1.25, 1.1, 3.2, 4.7], "r²SCAN+rVV10": [0.26, 1.29, 0.8, 2.9, 4.5], "optB88-vdW": [0.4, 1.29, 0.8, 2.9, 4.5], "RPBE": [0.35, 1.34, 0.1, 2.4, 4.0], "bonds_at_the_saddle": "C–H 1.50 Å", "log10_prefactor": 14.2}, {"step": "(Cp)* + H* → CpH*", "rev-vdW-DF2": [-0.06, 0.9, 3.8, 5.4, 6.5], "r²SCAN+rVV10": [-0.08, 0.97, 3.0, 4.7, 5.9], "optB88-vdW": [-0.05, 0.95, 3.2, 4.9, 6.1], "RPBE": [-0.11, 0.87, 4.1, 5.6, 6.7], "bonds_at_the_saddle": "C–H 1.41 Å", "log10_prefactor": 13.3}, {"step": "CpH* → CpH(g)", "rev-vdW-DF2": [1.19, 1.19, 6.4, 8.4, 9.8], "r²SCAN+rVV10": [1.39, 1.39, 4.2, 6.7, 8.3], "optB88-vdW": [1.18, 1.18, 6.5, 8.5, 9.9], "RPBE": [0.11, 0.11, 13.0, 13.1, 13.1], "log10_prefactor": 18.9}]}, {"dose": "Si2H6", "sum": "7/4 Si2H6(g) + 3 C* → CHCC* + 19/4 H2(g) + 7/2 Si*", "steps": [{"step": "Si2H6(g) → Si2H6*", "times": "7/4", "rev-vdW-DF2": [-0.37, 0.0, 5.0, 5.0, 4.8], "r²SCAN+rVV10": [-0.34, 0.0, 5.0, 4.9, 4.6], "optB88-vdW": [-0.39, 0.0, 5.0, 5.0, 4.9], "RPBE": [0.39, 0.39, -2.4, -1.5, -0.8]}, {"step": "Si2H6* → SiH3SiH2* + H*", "times": "7/4", "rev-vdW-DF2": [-1.21, 0.08, 12.4, 12.4, 12.5], "r²SCAN+rVV10": [-1.38, 0.04, 12.8, 12.7, 12.7], "optB88-vdW": [-1.03, 0.14, 11.7, 11.9, 12.0], "RPBE": [-0.91, 0.13, 11.9, 12.0, 12.1], "bonds_at_the_saddle": "Si–H 1.81 Å", "log10_prefactor": 13.1}, {"step": "SiH3SiH2* → SiH2* + SiH3*", "times": "7/4", "rev-vdW-DF2": [-0.47, 0.45, 8.5, 9.3, 9.8], "r²SCAN+rVV10": [-0.65, 0.5, 7.9, 8.8, 9.4], "optB88-vdW": [-0.47, 0.59, 7.0, 8.1, 8.8], "RPBE": [-0.43, 0.47, 8.3, 9.1, 9.7], "bonds_at_the_saddle": "Si–Si 2.65 Å", "log10_prefactor": 13.2}, {"step": "SiH3* → SiH2* + H*", "times": "7/4", "rev-vdW-DF2": [-0.03, 0.55, 7.9, 8.8, 9.4], "r²SCAN+rVV10": [-0.17, 0.63, 7.0, 8.1, 8.9], "optB88-vdW": [0.05, 0.58, 7.6, 8.6, 9.2], "RPBE": [0.04, 0.59, 7.4, 8.4, 9.1], "bonds_at_the_saddle": "Si–H 2.31 Å", "log10_prefactor": 13.6}, {"step": "SiH2* → SiH* + H*", "times": "7/2", "rev-vdW-DF2": [-0.49, 0.2, 11.7, 12.0, 12.3], "r²SCAN+rVV10": [-0.51, 0.33, 10.4, 10.9, 11.3], "optB88-vdW": [-0.42, 0.29, 10.8, 11.3, 11.6], "RPBE": [-0.53, 0.17, 12.0, 12.3, 12.5], "bonds_at_the_saddle": "Si–H 2.15 Å", "log10_prefactor": 13.8}, {"step": "SiH* → Si* + H*", "times": "7/2", "rev-vdW-DF2": [0.02, 0.42, 8.8, 9.5, 10.0], "r²SCAN+rVV10": [-0.03, 0.46, 8.4, 9.2, 9.7], "optB88-vdW": [-0.03, 0.39, 9.2, 9.8, 10.2], "RPBE": [0.08, 0.49, 8.1, 8.9, 9.5], "bonds_at_the_saddle": "Si–H 2.14 Å", "log10_prefactor": 13.2}, {"step": "2 H* → H2*", "times": "19/4", "note": "Its top is the highest of several saddles.", "rev-vdW-DF2": [0.77, 0.95, 3.6, 5.5, 6.8], "r²SCAN+rVV10": [0.99, 1.16, 1.5, 3.7, 5.3], "optB88-vdW": [0.72, 0.92, 4.0, 5.9, 7.1], "RPBE": [0.57, 0.84, 4.9, 6.5, 7.7], "bonds_at_the_saddle": "H–H 0.77 Å", "log10_prefactor": 13.9}, {"step": "H2* → H2(g)", "times": "19/4", "rev-vdW-DF2": [0.05, 0.05, 11.1, 11.0, 11.0], "r²SCAN+rVV10": [0.04, 0.04, 11.2, 11.1, 11.0], "optB88-vdW": [0.06, 0.06, 11.0, 10.9, 10.9], "RPBE": [-0.01, 0.0, 11.7, 11.5, 11.4], "log10_prefactor": 11.5}, {"step": "2 C* → C2*", "times": "2", "rev-vdW-DF2": [0.84, 1.72, -5.1, -1.9, 0.3], "r²SCAN+rVV10": [0.97, 1.95, -7.5, -3.9, -1.4], "optB88-vdW": [0.97, 1.79, -5.8, -2.5, -0.2], "RPBE": [0.67, 1.69, -4.8, -1.6, 0.5], "bonds_at_the_saddle": "C–C 1.94 Å", "log10_prefactor": 13.2}, {"step": "C2* + H* → CHC*", "rev-vdW-DF2": [-0.37, 0.89, 4.1, 5.8, 6.9], "r²SCAN+rVV10": [-0.26, 1.03, 2.7, 4.5, 5.9], "optB88-vdW": [-0.4, 0.88, 4.2, 5.8, 6.9], "RPBE": [-0.35, 0.99, 3.0, 4.9, 6.1], "bonds_at_the_saddle": "C–H 1.50 Å", "log10_prefactor": 13.6}, {"step": "CHC* → CH* + C*", "rev-vdW-DF2": [-0.67, 0.79, 4.9, 6.3, 7.3], "r²SCAN+rVV10": [-0.9, 0.72, 5.7, 7.0, 7.9], "optB88-vdW": [-0.71, 0.8, 4.8, 6.2, 7.2], "RPBE": [-0.62, 0.78, 5.0, 6.4, 7.4], "bonds_at_the_saddle": "C–C 1.98 Å", "log10_prefactor": 13.3}, {"step": "C2* + CH* → CHCC*", "rev-vdW-DF2": [-0.15, 1.34, -1.1, 1.4, 3.2], "r²SCAN+rVV10": [-0.05, 1.63, -4.2, -1.2, 1.0], "optB88-vdW": [-0.21, 1.31, -0.7, 1.7, 3.4], "RPBE": [-0.09, 1.5, -2.8, 0.0, 1.9], "bonds_at_the_saddle": "C–C 2.12 Å", "log10_prefactor": 13.2}]}]}, "competing_reactions": {"fastest_steps_of_each_reactant_and_ligand": {"TiCpCl3*": [{"step": "TiCpCl3* → TiCpCl3(g)", "rev-vdW-DF2": [0.49, 0.49, 12.5, 13.1, 13.1], "r²SCAN+rVV10": [0.74, 0.74, 9.9, 11.1, 11.9], "optB88-vdW": [0.54, 0.54, 12.1, 12.9, 13.1], "RPBE": [-0.87, 0.0, 13.0, 13.1, 13.1], "log10_prefactor": 17.4}, {"step": "TiCpCl3* → TiCpCl2* + Cl*", "values": "as above"}, {"step": "TiCpCl3* + Si* → TiCpCl2* + SiCl*", "rev-vdW-DF2": [-1.77, 7.9, 8.6, 9.0], "r²SCAN+rVV10": [-1.63, 0.56, 5.4, 6.4, 7.2], "optB88-vdW": [-1.66, 0.33, 7.8, 8.5, 8.9], "RPBE": [-1.39, 0.46, 6.5, 7.3, 7.9], "bonds_at_the_saddle": "Ti–Cl 2.45 Å, Cl–Si 2.32 Å", "log10_prefactor": 11.4}], "Si2H6*": [{"step": "Si2H6* → Si2H6(g)", "rev-vdW-DF2": [0.37, 0.37, 12.3, 12.9, 13.1], "r²SCAN+rVV10": [0.34, 0.34, 12.7, 13.1, 13.1], "optB88-vdW": [0.39, 0.39, 12.2, 12.8, 13.1], "RPBE": [-0.39, 0.0, 13.0, 13.1, 13.1], "log10_prefactor": 16.2}, {"step": "Si2H6* → SiH3SiH2* + H*", "values": "as above"}, {"step": "Si2H6* → 2 SiH3*", "note": "Its top isn't a converged saddle, but is held where a learned potential's was. In DFT further bonds parted beyond its top.", "rev-vdW-DF2": [-1.65, 0.16, 10.6, 10.8, 11.1], "r²SCAN+rVV10": [-1.87, 0.18, 10.4, 10.7, 10.9], "optB88-vdW": [-1.55, 0.17, 10.5, 10.8, 11.0], "RPBE": [-1.39, 0.16, 10.6, 10.9, 11.1], "log10_prefactor": 12.3}], "(Cp)*": [{"step": "(Cp)* → cyclo[CCHCHCHCH]* + H*", "rev-vdW-DF2": [-0.24, 0.86, 5.6, 7.0, 7.9], "r²SCAN+rVV10": [0.94, 4.7, 6.2, 7.3], "optB88-vdW": [-0.09, 0.89, 5.3, 6.7, 7.7], "RPBE": [0.19, 0.8, 6.3, 7.5, 8.4], "bonds_at_the_saddle": "C–H 1.65 Å", "log10_prefactor": 14.5}, {"step": "(Cp)* → CHCHCHCHCH*", "rev-vdW-DF2": [-0.21, 0.87, 4.2, 5.6, 6.6], "r²SCAN+rVV10": [-0.2, 0.88, 4.1, 5.5, 6.5], "optB88-vdW": [-0.12, 0.97, 3.1, 4.7, 5.9], "RPBE": [0.16, 1.16, 1.1, 3.1, 4.4], "bonds_at_the_saddle": "C–C 2.21 Å", "log10_prefactor": 13.3}]}, "the_precursor_alone": {"about": "One dose and purge of the precursor on the clean face at 400 °C, in rev-vdW-DF2's simulation.", "gases_given_off_less_taken_up_per_nm2": {"H2(g)": 2.0, "TiCpCl3(g)": -0.86, "TiCl4(g)": 0.62, "TiCl3(g)": 0.034}, "left_on_each_nm2": {"Si*": 3.8, "C*": 3.5, "CHCC*": 0.19, "C2*": 0.088}, "one_of_its_routes": "1/4 TiSi2(s) + TiCpCl3(g) → 1/2 TiSi(s) + 3/4 TiCl4(g) + CHCC* + 2 H2(g) + 2 C*", "steps": [{"step": "TiCpCl3(g) → TiCpCl3*", "values": "as above"}, {"step": "TiCpCl3* → TiCpCl2* + Cl*", "values": "as above"}, {"step": "TiCpCl2* → TiCpCl* + Cl*", "values": "as above"}, {"step": "TiCpCl* → TiCl* + (Cp)*", "values": "as above"}, {"step": "(Cp)* → cyclo[CCHCHCHCH]* + H*", "values": "as above"}, {"step": "cyclo[CCHCHCHCH]* → cyclo[CCCHCHCH]* + H*", "rev-vdW-DF2": [-0.4, 0.26, 11.3, 11.6, 11.8], "r²SCAN+rVV10": [-0.45, 0.28, 11.0, 11.4, 11.7], "optB88-vdW": [-0.4, 0.26, 11.3, 11.6, 11.9], "RPBE": [-0.39, 0.07, 13.0, 13.1, 13.1], "bonds_at_the_saddle": "C–H 1.54 Å", "log10_prefactor": 13.9}, {"step": "cyclo[CCCHCHCH]* → CCHCHCHC*", "rev-vdW-DF2": [0.38, 1.5, -1.7, 1.1, 3.0], "r²SCAN+rVV10": [1.6, -2.7, 0.2, 2.3], "optB88-vdW": [0.31, 1.4, -0.6, 2.0, 3.8], "RPBE": [0.23, 1.25, 1.0, 3.3, 4.9], "bonds_at_the_saddle": "C–C 1.97 Å", "log10_prefactor": 14.3}, {"step": "CCHCHCHC* → CHCHCHC* + C*", "rev-vdW-DF2": [-0.29, 1.02, 2.1, 4.0, 5.4], "r²SCAN+rVV10": [-0.24, 1.11, 1.2, 3.2, 4.7], "optB88-vdW": [-0.28, 0.94, 3.0, 4.7, 6.0], "RPBE": [0.06, 1.01, 2.2, 4.1, 5.4], "bonds_at_the_saddle": "C–C 2.16 Å", "log10_prefactor": 13.0}, {"step": "CHCHCHC* → CCHCHC* + H*", "rev-vdW-DF2": [0.05, 0.71, 7.0, 8.0, 8.8], "r²SCAN+rVV10": [-0.16, 0.75, 6.5, 7.7, 8.5], "optB88-vdW": [0.01, 0.76, 6.4, 7.5, 8.4], "RPBE": [-0.06, 0.76, 6.4, 7.6, 8.4], "bonds_at_the_saddle": "C–H 1.63 Å", "log10_prefactor": 14.3}, {"step": "CCHCHC* → CHCHC* + C*", "rev-vdW-DF2": [-0.46, 1.37, -1.1, 1.4, 3.2], "r²SCAN+rVV10": [-0.46, 1.48, -2.2, 0.5, 2.4], "optB88-vdW": [-0.51, 1.33, -0.6, 1.8, 3.5], "RPBE": [-0.29, 1.39, -1.3, 1.2, 3.0], "bonds_at_the_saddle": "C–C 2.14 Å", "log10_prefactor": 13.5}, {"step": "CHCHC* → CHCC* + H*", "rev-vdW-DF2": [0.44, 1.53, -1.4, 1.2, 3.0], "r²SCAN+rVV10": [0.39, 1.6, -2.2, 0.5, 2.4], "optB88-vdW": [0.44, 1.59, -2.0, 0.7, 2.6], "RPBE": [0.52, 1.63, -2.5, 0.3, 2.2], "bonds_at_the_saddle": "C–H 1.34 Å", "log10_prefactor": 14.6}, {"step": "TiCl* → Ti* + Cl*", "times": "1/4", "values": "as above"}, {"step": "TiCl* + Cl* → TiCl2*", "times": "3/4", "rev-vdW-DF2": [0.61, 6.3, 7.5, 8.2], "r²SCAN+rVV10": [0.4, 0.54, 7.1, 8.1, 8.8], "optB88-vdW": [0.3, 0.57, 6.8, 7.8, 8.6], "RPBE": [0.35, 0.37, 8.9, 9.6, 10.1], "bonds_at_the_saddle": "Ti–Cl 3.16 Å", "log10_prefactor": 12.8}, {"step": "TiCl2* + Cl* → TiCl3*", "times": "3/4", "rev-vdW-DF2": [0.18, 0.63, 5.9, 7.1, 7.9], "r²SCAN+rVV10": [0.18, 0.71, 5.0, 6.3, 7.3], "optB88-vdW": [0.02, 0.45, 7.8, 8.6, 9.2], "RPBE": [0.4, 0.49, 7.4, 8.3, 9.0], "bonds_at_the_saddle": "Ti–Cl 3.35 Å", "log10_prefactor": 12.6}, {"step": "TiCl3* + Cl* → TiCl4*", "times": "3/4", "rev-vdW-DF2": [1.39, 1.39, -0.5, 2.0, 3.7], "r²SCAN+rVV10": [1.55, 1.55, -1.8, 0.9, 2.8], "optB88-vdW": [1.29, 1.31, -0.1, 2.3, 4.0], "RPBE": [0.34, 0.88, 4.5, 6.1, 7.2], "bonds_at_the_saddle": "Ti–Cl 2.37 Å", "log10_prefactor": 14.3}, {"step": "TiCl4* → TiCl4(g)", "times": "3/4", "rev-vdW-DF2": [0.44, 0.44, 11.6, 12.2, 12.6], "r²SCAN+rVV10": [0.45, 0.45, 11.5, 12.1, 12.5], "optB88-vdW": [0.56, 0.56, 10.3, 11.2, 11.7], "RPBE": [-0.24, 0.0, 13.0, 13.1, 13.1], "log10_prefactor": 16.1}, {"step": "2 H* → H2*", "times": "2", "values": "as above"}, {"step": "H2* → H2(g)", "times": "2", "values": "as above"}, {"step": "Ti* → Ti(s)", "times": "1/4", "values": "as above"}, {"step": "TiSi2(s) → TiSi(s) + Si*", "times": "1/2", "reaction_energy_eV": {"rev-vdW-DF2": 0.1, "r²SCAN+rVV10": 0.0, "optB88-vdW": -0.03, "RPBE": 0.07}}, {"step": "1/2 Ti(s) + Si* → 1/2 TiSi2(s)", "times": "1/2", "values": "as above"}]}, "by_thermodynamics": {"about": "Each reactant's most favourable overall reaction by itself or with the film, whatever its rate, among the calculated solids and this network's gases, by rev-vdW-DF2's free energy at 300 °C.", "TiCpCl3": {"reaction": "19/12 TiSi2(s) + TiCpCl3(g) → 19/6 SiC(s) + 11/6 TiC(s) + 3/4 TiCl4(g) + 5/2 H2(g)", "electronic energy, and free energy at 200, 300 and 400 °C with each gas at 1 bar, in eV": {"rev-vdW-DF2": [-2.31, -3.86, -4.05, -4.25], "r²SCAN+rVV10": [-2.66, -4.21, -4.41, -4.6], "optB88-vdW": [-2.83, -4.38, -4.57, -4.77], "RPBE": [-0.76, -2.31, -2.51, -2.7]}, "agreement": "The functionals agree on the sign at 300 °C, where they differ by up to 2.06 eV, or 53% of its mean size."}, "Si2H6": {"reaction": "Si2H6(g) → 2 Si(s) + 3 H2(g)", "electronic energy, and free energy at 200, 300 and 400 °C with each gas at 1 bar, in eV": {"rev-vdW-DF2": [-0.58, -1.56, -1.74, -1.92], "r²SCAN+rVV10": [-0.48, -1.46, -1.64, -1.82], "optB88-vdW": [-0.52, -1.49, -1.67, -1.86], "RPBE": [-0.12, -1.1, -1.28, -1.46]}, "agreement": "The functionals agree on the sign at 300 °C, where they differ by up to 0.46 eV, or 29% of its mean size."}}, "decomposition_in_the_gas": {"method": "Single points in Gaussian bases in our DFT code, on PBE0-D3(BJ) structures, for the single steps that a search with the learned potential OrbMol-v2 found likeliest. Saddles have transition-state theory's rates, and bonds that break without one a ceiling, from rejoining at every collision. The rates are for 10 Pa of the vapour in 100 Pa of N2, and are forward ones alone, so less is lost where the products rejoin. Surfaces, chains and routes of several steps aren't counted, and can be far faster. Against 5 measured rates of silanes' and aluminium alkyls' eliminations at high pressure, the rates were off by a mean factor of 18.1 in ωB97M-V, 19.8 in PBE0-D3(BJ) and 86.0 in r²SCAN-D4. As free-energy barriers, in ωB97M-V, 8 differences between them of over 0.2 eV (0.68 on average) were 29% off, and 100% had the right sign. So ωB97M-V missed our pass mark (tenfold, with differences under 50% off and 85% right in sign). No transition metal's rate was checked, nor the slowing at low pressure. These rates aren't in the simulation.", "TiCpCl3": {"fastest_at_400_°C": "TiCpCl3 → TiCl3 + Cp", "doubts": ["Some of these results are doubtful; see the notes after them."], "log10 of a ceiling on the calculated channels' forward rate per second at 200, 300 and 400 °C": {"ωB97M-V": [-12.3, -6.8, -3.0], "PBE0-D3(BJ)": [-13.6, -7.9, -3.9], "r²SCAN-D4": [-15.0, -9.1, -4.9], "ωB97M(2)": [-17.0, -10.7, -6.3], "CCSD(T)": [-16.8, -10.5, -6.1]}, "notes_on_the_results": {"doubts": ["ωB97M-V's energy of TiCpCl3 → TiCl3 + Cp is 40 kJ/mol below CCSD(T)'s 346 (both electronic), so the main value is unsure."]}}, "Si2H6": {"fastest_at_400_°C": "Si2H6 → SiH4 + SiH2", "doubts": ["Some of these results are doubtful; see the notes after them."], "log10 of the calculated channels' forward rate per second at 200, 300 and 400 °C": {"ωB97M-V": [-7.6, -3.8, -1.2], "PBE0-D3(BJ)": [-9.8, -5.4, -2.5], "r²SCAN-D4": [-9.9, -5.5, -2.6], "ωB97M(2)": [-8.0, -4.1, -1.5], "CCSD(T)": [-8.0, -4.1, -1.5]}, "notes_on_the_results": {"doubts": ["This molecule is one of the check's. At 327 °C and high pressure, ωB97M-V's rate for single molecules is 25 times too fast."]}}}}, "simulated_growth": {"about": "Simulated every 25 °C. Growth is the metal's atoms a nm² in the last cycle, and counts from 0.15. It's unlimited, as in chemical vapour deposition, if it's over 30 or if a dose of the precursor by itself still deposits over a quarter as much after 200 to 1,900 s of it, on the shared steps, which lack any traps or routes that this cycle's add. That deposit may then still be changing, by tenfold or more. What one reactant deposits otherwise is named at about that share, and etching is a net loss of the metal. Such rates assume an endless supply of gas. Self-limited growth needn't be saturated, since the cycle may clear the residues that stop a reactant by itself. A window is where growth is self-limited, the metal's share of the deposit is within 9 at.% of the film's, the precursor doesn't go on depositing with its residues, and no foreign solid is named. One is named only if it's favoured at the end of every dose (in unlimited growth, of the precursor's), among the elements and the incomplete set of compounds, nearly all binary, that were calculated. The face also has to hold over one atom a nm² of each of its foreign elements, even if only in whole ligands, so a solid may be favoured within a window too. Of several, the one that gains most for each of its atoms is named, though another may be more stable. All four functionals put every checked deposition from a halide, a carbonyl or RuO4 too far uphill, by about half of its enthalpy's mean size, so a lack of growth, or etching, may be false even where they agree.", "doubt": "The precursor's carbon has no sink in the model's main runs, so any that stays shuts the face, and limits the growth by assumption. A lack of deposition by the precursor alone, or a window's upper end, is therefore no sign that it's stable. In the other limit, if its carbon can also become graphite with no barrier, which may be too easy, the precursor alone first goes on depositing at 475 °C in rev-vdW-DF2. Only bare C atoms and chains become graphite, so any other fragments can jam the face, and delay that by over 100 K.", "rev-vdW-DF2": {"outcomes": {"50 to 450 °C": "no growth of TiSi2, with solid SiC favoured", "475 to 650 °C": "no growth of TiSi2, with solid C favoured"}, "°C": [100, 150, 200, 250, 300, 350, 400], "Ti in a cycle": [0, 0, 0, 0, 0, 0, 0], "Si in a cycle": [0, 0, 0, 0, 0, 0, 0], "Ti from the precursor alone, with no sink for its carbon": [0, 0, -0.0054, 0.022, 0, 0, 0], "Ti from the precursor alone, if its residues can form solids, and its carbon graphite, with no barrier": [0, 0, -0.0058, 0.018, 0.06, 0.091, 0.098], "C left in broken ligands by its first dose": [0, 0, 0, 0.028, 0.6, 4.9, 4.3], "at_400_°C_where_the_cycles_give_no_growth": {"left_on_each_nm2": {"Si*": 15, "CHCC*": 3.0, "C*": 1.4, "C2*": 0.42}, "most_limiting_step": "The face is still slowly filling with C, of which the doses remove less than they bring."}}, "r²SCAN+rVV10": {"outcomes": {"50 °C": "no growth of TiSi2", "75 to 625 °C": "no growth of TiSi2, with solid SiC favoured", "650 °C": "no growth of TiSi2, with solid C favoured"}, "°C": [100, 150, 200, 250, 300, 350, 400], "Ti in a cycle": [0, 0, 0, 0, 0, 0, 0], "Si in a cycle": [0, 0, 0, 0, 0, 0, 0], "Ti from the precursor alone, with no sink for its carbon": [0, 0, 0, 0, 0.0087, 0, 0], "Ti from the precursor alone, if its residues can form solids, and its carbon graphite, with no barrier": [0, 0, 0, -0.0056, 0.013, 0.18, 0.3], "C left in broken ligands by its first dose": [0, 0, 0, 0.049, 0.43, 5.3, 6.0], "at_400_°C_where_the_cycles_give_no_growth": {"left_on_each_nm2": {"Si*": 15, "CHCC*": 2.1, "C*": 1.9, "C2*": 0.4}, "most_limiting_step": "The face is still slowly filling with C, of which the doses remove less than they bring."}}, "optB88-vdW": {"outcomes": {"50 to 500 °C": "no growth of TiSi2, with solid SiC favoured", "525 to 650 °C": "no growth of TiSi2, with solid C favoured"}, "°C": [100, 150, 200, 250, 300, 350, 400], "Ti in a cycle": [0, 0, 0, 0, 0, 0, 0], "Si in a cycle": [0, 0, 0, 0, 0, 0, 0], "Ti from the precursor alone, with no sink for its carbon": [0, 0, 0, 0.022, 0, 0, 0], "Ti from the precursor alone, if its residues can form solids, and its carbon graphite, with no barrier": [0, 0, 0, 0.015, 0.18, 0.31, 0.3], "C left in broken ligands by its first dose": [0, 0, 0, 0.067, 2.2, 5.4, 4.5], "at_400_°C_where_the_cycles_give_no_growth": {"left_on_each_nm2": {"Si*": 15, "CHCC*": 2.1, "C*": 2.0, "C2*": 0.28}, "most_limiting_step": "The face is still slowly filling with C, of which the doses remove less than they bring."}}, "RPBE": {"outcomes": {"50 to 650 °C": "no growth of TiSi2"}, "°C": [100, 150, 200, 250, 300, 350, 400], "Ti in a cycle": [0, 0, 0, 0, 0, 0, 0], "Si in a cycle": [0, 0, 0, 0, 0.0071, 0.02, 0], "Ti from the precursor alone, with no sink for its carbon": [0, 0, 0, 0, 0, 0, 0], "Ti from the precursor alone, if its residues can form solids, and its carbon graphite, with no barrier": [0, 0, 0, 0, 0, 0, 0], "still_changing_in_the_last_cycle": "375 to 400 and 525 °C", "C left in broken ligands by its first dose": [0, 0, 0, 0, 0, 0, 0], "at_400_°C_where_the_cycles_give_no_growth": {"left_on_each_nm2": {"Si*": 4.4}, "most_limiting_step": "None was confirmed. Making Si2H6* → SiH3SiH2* + H* ten times faster both ways raises the growth a few cycles later from 1.5e-08 to 3.6e-08, the most of 25 tried that pile up no residue, but that gain fades. Over the last 20 of 200 more cycles the mean growth is 1.2e-08 with that haste, and 1.3e-08 without. No other step was followed so long."}}, "rev-vdW-DF2, if every adsorbate crowds every other": {"50 to 650 °C": "no growth of TiSi2"}, "rev-vdW-DF2, if a metal atom can join or leave the film with one halogen, as at a kink": {"50 to 450 °C": "no growth of TiSi2, with solid SiC favoured", "475 to 650 °C": "no growth of TiSi2, with solid C favoured"}}, "one_simulated_cycle": {"about": "Cycle 100 of rev-vdW-DF2's simulation at 400 °C, on each nm². Only the largest amounts are given.", "doses": [{"dose": "TiCpCl3", "gases_given_off_less_taken_up": {}, "left_after_its_purge": {"Si*": 15, "CHCC*": 3.0, "C*": 1.4, "C2*": 0.41}, "change_in_solids": {}}, {"dose": "Si2H6", "gases_given_off_less_taken_up": {"H2(g)": 0.0095}, "left_after_its_purge": {"Si*": 15, "CHCC*": 3.0, "C*": 1.4, "C2*": 0.42}, "change_in_solids": {}}], "atoms_still_piling_up_in_each_cycle": {"C": 0.021, "H": 0.008}}, "simulated_window_up_to_400_°C": {"rev-vdW-DF2": "none", "r²SCAN+rVV10": "none", "optB88-vdW": "none", "RPBE": "none", "agreement": "No functional has one.", "rev-vdW-DF2, if every adsorbate crowds every other": "none", "rev-vdW-DF2, if a metal atom can join or leave the film with one halogen, as at a kink": "none"}}